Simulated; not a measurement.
{"formula": "FeAlF6", "space_group": "R-3", "property": "dielectric response", "method": {"name": "r²SCAN+U (U = 2.5 eV on Fe) finite displacements for the vibrations and the Born charges, by forces and Berry phases, and HSE06 perturbation theory for the electronic permittivity, at 0 K, in its magnetic order", "program": "our DFT code", "known_error": "In our tests of this method on magnetic insulators in which HSE06 gave a value, most of them with a U, the electronic permittivity was typically 5% from the measured one (12 crystals, whose mean errors reached 10%), and the static one typically 7% (15, many measured at room temperature, whose mean errors reached 21%)."}, "notes": ["Perturbation theory here doesn't take r²SCAN with spin, so the electronic permittivity is HSE06's, on the same structure.", "The indices and the reflectance, at normal incidence, hold well below the gap and above the vibrations, and the polarisability is by Clausius and Mossotti's relation. A single permittivity is a mean over directions, and the single index and the reflectance follow from the mean electronic permittivity. The principal indices are listed lowest first, and the birefringence is their spread.", "Tensors have x along a and y in the plane of a and b, and a Born tensor is that of the atom at its site's listed position, with a row for each direction of the field.", "The listed frequencies are harmonic, at Γ and transverse, with each degenerate set given once. Stability away from Γ wasn't calculated.", "The remaining notes are on the crystal's structure and ground state.", "In our tests on five chlorides and bromides, the gap in r²SCAN with a U was up to 1.5 eV too narrow. We have tested no fluoride, whose gap may be several eV too narrow.", "r²SCAN+U can choose the wrong magnetic order, or give one to a crystal that really has none."], "values": {"static_permittivity": 6.34, "electronic_permittivity": 2.2, "ionic_permittivity": 4.14, "refractive_index": 1.48, "principal_refractive_indices": [1.481, 1.481, 1.49], "birefringence": 0.009, "reflectance_below_the_gap": 0.038, "electronic_polarisability_Å3_per_formula_unit": 6.36, "static_permittivity_tensor": [[6.16, 0, 0], [0, 6.16, 0], [0, 0, 6.71]], "electronic_permittivity_tensor": [[2.19, 0, 0], [0, 2.19, 0], [0, 0, 2.22]], "born_charges_e": [{"site": "Fe", "mean": 3.39, "tensor": [[3.38, -0.18, 0], [0.18, 3.38, 0], [0, 0, 3.42]]}, {"site": "Al", "mean": 3.33, "tensor": [[3.28, 0.43, 0], [-0.43, 3.28, 0], [0, 0, 3.45]]}, {"site": "F", "mean": -1.12, "tensor": [[-1.34, -0.33, 0.54], [-0.25, -0.88, 0.26], [0.53, 0.27, -1.15]]}], "infrared_active_frequencies_cm-1": [204, 224, 261, 270, 470, 472, 577, 583], "permittivity_that_each_adds": [0.22, 0.37, 1.55, 0.71, 0.19, 0.0, 0.41, 0.68], "other_optical_frequencies_cm-1": [124, 204, 325, 343, 449, 668], "highest_polar_longitudinal_frequency_cm-1": 750}, "structure": {"cell": {"a": 4.987, "c": 12.973}, "sites": [["Fe", "3a", 0, 0, 0], ["Al", "3b", 0, 0, 0.5], ["F", "18f", 0.013, 0.4046, 0.247]], "relaxed_in": "r²SCAN+U (U = 2.5 eV on Fe)", "starting_structure": "a calculated one from the Alexandria database"}, "ground_state": {"method": "r²SCAN+U", "program": "our DFT code", "energy_above_hull_meV_per_atom": 13, "magnetic_order": "antiferromagnetic"}, "repeats": [{"of": "the dielectric response", "report": ["The electronic permittivity wasn't repeated. ", "VASP calculated the Born charges from Berry phases, and the vibrations at Γ from displacements, in r²SCAN+U, for the crystal as our DFT code relaxed it, in its magnetic order.", "Born charges in e, as means over directions: Fe +3.35, Al +3.31, F −1.11 (principal values −1.89, −0.74 and −0.70).", "Optical vibrations at Γ, without the longitudinal shift, in cm⁻¹: 126 (×2), 206* (×2), 207, 228*, 265* (×2), 271*, 326, 345 (×2), 453 (×2), 471* (×2), 473*, 585*, 591* (×2), 669. Those marked * are infrared-active. The lowest one's kinetic energy is 100% F, and the highest one's 100% F. With our DFT code's electronic permittivity, the highest frequency with the field of a long polar wave is 751 cm⁻¹.", "With our DFT code's electronic part, whose mean is 2.20, VASP's charges and vibrations give a static permittivity of 5.97 in the plane of a and b and 6.49 along c, with a mean of 6.14. The polar vibrations' mean frequency, weighted by what each adds and taken over inverse squares, is 294 cm⁻¹.", "The repeat took the electronic permittivity from our DFT code, so it doesn't test that."]}], "notes_on_the_results": {"notes": ["Of the 4.14 that the ions add to the mean permittivity, 1.55 comes from the vibration at 261 cm⁻¹ (kinetic energy 50% F and 40% Fe), 0.71 from that at 270 cm⁻¹ (75% F and 16% Fe) and 0.68 from that at 583 cm⁻¹ (72% F and 26% Al). The lowest vibration that adds 0.1 or more is at 204 cm⁻¹ (94% F), and adds 0.22. The polar vibrations' mean frequency, weighted by what each adds and taken over inverse squares, is 289 cm⁻¹.", "The lowest optical vibration's kinetic energy is 100% F, and the highest one's 100% F.", "The structure's symmetry forbids piezoelectricity.", "For comparison, the crystal was relaxed again and calculated wholly in PBEsol, with a U of 3.5 eV on Fe. Its volume there is 3.2% larger. Its gap on the k-mesh is then 3.42 eV. That gives a mean electronic permittivity of 2.45 and a static one of 7.10, with the lowest vibration at 101 cm⁻¹. That relaxation, and any run in PBEsol with phonons or Berry phases, count in this record's times, but not in its values."]}, "run_times": {"this_property": ["Our DFT code, r²SCAN+U finite-difference Γ-point phonons with their ground state (16 atoms, 50 k-points, spin-polarised): 49 s on 16 vCPUs (AMD EPYC).", "Our DFT code, r²SCAN+U single point with Berry-phase polarisation (16 atoms, 5×5×5 k-mesh, spin-polarised): 11 s on 4 vCPUs (AMD EPYC).", "Our DFT code, r²SCAN+U single point with Berry-phase polarisation, 8 runs (16 atoms, 5×5×5 k-mesh, spin-polarised): 12 to 22 s each on 16 vCPUs (AMD EPYC), summing to 2.3 min.", "Our DFT code, HSE06 single point (16 atoms, 16 k-points, spin-polarised): 9 s on 16 vCPUs (AMD EPYC).", "Our DFT code, HSE06 DFPT permittivity and Born charges with their ground state (16 atoms, 16 k-points, further k-points of its own for the field's response, spin-polarised): 63 s on 16 vCPUs (AMD EPYC).", "Our DFT code, PBEsol+U single point (16 atoms, 50 k-points, spin-polarised): 7 s on 4 vCPUs (AMD EPYC).", "Our DFT code, PBEsol+U single point (16 atoms, 242 k-points, spin-polarised): 6 s on 16 vCPUs (AMD EPYC).", "Our DFT code, PBEsol+U relaxation (16 atoms, 50 k-points, spin-polarised, 7 steps): 14 s on 4 vCPUs (AMD EPYC).", "Our DFT code, PBEsol+U single point with band energies, 2 runs (16 atoms, 242 k-points, spin-polarised): 8 s (bands at 10 k-points) and 9 s (bands at 47 k-points) on 16 vCPUs (AMD EPYC).", "Our DFT code, PBEsol+U DFPT Γ-point phonons, permittivity and Born charges with their ground state (16 atoms, 49 k-points, further k-points of its own for the field's response, spin-polarised): 31 s on 16 vCPUs (AMD EPYC).", "Together these used 85 vCPU-minutes."]}}